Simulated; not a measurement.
{"material": "A free film of tetragonal (P4₂/nmc) Hf0.5Zr0.5O2 with (101) faces, 6 layers of cations thick, at its crystal's own lattice, bare, doped with 1 × (1 Mg for Hf and 1 O vacancy) in the cell", "series": ["A free film of tetragonal (P4₂/nmc) Hf0.5Zr0.5O2 with (101) faces, 6 layers of cations thick, at its crystal's own lattice, bare, doped with 1 × (a dopant's neutral group) in the cell. What changes is the dopant.", "A free film of a compound in the phase tetragonal (P4₂/nmc) with (101) faces, 6 layers of cations thick, at its crystal's own lattice, bare, doped with 1 × (1 Mg for the host's cation and 1 O vacancy) in the cell. What changes is the compound.", "A free film of Hf0.5Zr0.5O2, 6 layers of cations thick, with 4 in each, at its crystal's own lattice, doped with 1 × (1 Mg for Hf and 1 O vacancy) in the cell. What changes is the phase and its face."], "method": "Plane-wave PAW DFT in VASP 6.6.1, with static nuclei and a 600 eV cutoff, on a neutral periodic film of Zr12Hf11MgO47 with 14 Å of vacuum and a dipole correction. It was cut from the crystal's r²SCAN+rVV10 structure (indexed on a cell of 3.580, 3.580 and 5.181 Å at 90.0°, 90.0° and 90.0°), with a face of 7.159 × 7.243 Å at 60.4°. Hf and Zr fill alternate planes, which cross the film. Energies are on a 1×2 k-mesh that is shifted off Γ. Levels are on a 2×2 one with Γ, which can miss a band's edge, and so are HSE06's energies, as differences from r²SCAN+rVV10's. One-shot HSE06 is HSE06's energy and levels on r²SCAN+rVV10's orbitals, without self-consistency. There is no vibrational energy, substrate or electrode. The cell has 24 cation sites, 4 in each layer, so the dopants aren't dilute. At each depth the learned potential PET-MAD, with an electrostatic term of ours, searched their sites and surroundings, from the undoped film's r²SCAN+rVV10 structure. The dopants stay in the named layers of cations, or for an anion beside them, and anything that only balances their charge may lie about a layer further. The middle is only 2 layers under a face's, so it isn't the bulk. It is both central layers, which dopants may share, so the sign of the vacuum's step there can depend on which the search took. A dopant may also take a Zr's place, and that Zr then takes a nearby Hf's in its layer. r²SCAN+rVV10 relaxed the lowest few, with every atom free and steps from PET-MAD, and the other functionals' values are single points on the lowest that keeps the phase, or failing that the lowest. For the solution energy the undoped film takes up 1 cation of rock-salt MgO and gives off 1 cation of monoclinic HfO2. By our own mark, a doped film keeps its phase if the bonds of the half of its cations that lie furthest from the dopants are, as vectors, within 0.16 Å of the undoped film's on average.", "known_errors": ["r²SCAN+rVV10's segregation energies, against 4 estimated from annealed surfaces (Y in ZrO2 and Al2O3, Ca in MgO and Mg in Al2O3): 143% off on average (our mark is 50%), and 3 are too large in size; 4 of 4 have the right sign. This missed our marks. Their trends across dopants, and the solution energies, are unchecked.", "The crystals' ionisation energies in HSE06, one-shot or self-consistent, against 9 from photoemission on oxides and GaN: 7% off on average (our mark is 10%), and 3 are too large in size; the changes between them are 71% off (mark 50%), and 24 of 27 go the right way. This missed our marks.", "A search with twice the effort, from another seed, found a lower form, by over 0.05 eV a cell, in 3 of 35 of the dopants' depths that keep their phase. The largest gain was 1.05 eV a cell, or 70% of their mean solution energy.", "In PBEsol, Quantum ESPRESSO's energies for each area differ from VASP's by 1.1% on average, in 82 of our bare films.", "On average over the 306 of our bare Hf0.5Zr0.5O2 films that had both, one-shot HSE06 differs from self-consistent HSE06 by 0.2% in the energy for each area, +0.05 eV (+0.6%) in the ionisation energy and +0.13 eV (+2.4%) in the gap.", "A dopant's own empty level may be further off. One-shot gaps are wider than self-consistent ones by 10% in TiO2, 32% in CeO2, and within 5% of them in our other compounds that had both.", "A doped film often has several nearly tied forms, and which is lowest can change the vacuum's step by 1 eV, or as much as its whole size."], "doubts": ["Some of these results are doubtful; see the notes after them."], "thickness_at_the_crystal's_density_nm": 1.77, "segregation_energy_eV_per_Mg": {"about": "The film's energy with the dopants there, over that with them in its middle.", "in the top layer": {"r²SCAN+rVV10": -1.15, "r²SCAN": -1.078, "PBEsol": -1.035, "LDA": -1.151, "one-shot HSE06": -1.119, "methods_agree_on_the_sign": "yes"}, "in the second layer": {"r²SCAN+rVV10": -1.104, "r²SCAN": -1.087, "PBEsol": -1.05, "LDA": -1.134, "one-shot HSE06": -1.126, "methods_agree_on_the_sign": "yes"}}, "about_the_edges": "Against the vacuum beside each face. The film's own edges are its last filled and first empty levels, wherever in the film they lie.", "the_undoped_film's_own_edges_eV": {"r²SCAN+rVV10": {"top": {"ionisation_energy": 7.13, "electron_affinity": 2.75}, "bottom": {"ionisation_energy": 7.14, "electron_affinity": 2.77}, "gap": 4.37}, "one-shot HSE06": {"top": {"ionisation_energy": 7.87, "electron_affinity": 2.24}, "bottom": {"ionisation_energy": 7.89, "electron_affinity": 2.26}, "gap": 5.63}}, "about_the_sites": "Coordinations are Hoppe's effective ones, with their weighted bond lengths, and charges are Bader's. A vacancy's place is the undoped film's O site that is left over when the others are paired with the doped film's anions. Those often move so that two or more sites share the vacancy, and another of them, a few Å away, could then as well have been given.", "with_the_dopants": {"in the top layer": {"search": "PET-MAD relaxed 634 starts, of which 281 left the phase, and r²SCAN+rVV10 relaxed 4. Of PET-MAD's starts, 8 came from the forms that like dopants or hosts take. The others ended -0.51 (out of the phase), -0.51 (out of the phase) and -0.39 (out of the phase) eV from this one.", "r²SCAN+rVV10_change_in_the_bonds_far_from_them_A": 0.01, "that_change_in_each_layer_from_the_top_A": [0.52, 0.22, 0.05, 0.01, 0.01, 0.02], "solution_energy_eV_per_Mg": {"r²SCAN+rVV10": 0.126, "r²SCAN": 0.019, "PBEsol": 0.013, "LDA": 0.193, "one-shot HSE06": -0.111, "methods_agree_on_the_sign": "no"}, "change_from_the_undoped_film_in_the_top's_vacuum_over_the_bottom's_eV": {"r²SCAN+rVV10": -0.2, "r²SCAN": -0.19, "PBEsol": -0.22, "LDA": -0.23}, "the_film's_own_edges_eV": {"r²SCAN+rVV10": {"top": {"ionisation_energy": 6.5, "electron_affinity": 2.55}, "bottom": {"ionisation_energy": 6.72, "electron_affinity": 2.77}, "gap": 3.95}, "one-shot HSE06": {"top": {"ionisation_energy": 7.26, "electron_affinity": 2.04}, "bottom": {"ionisation_energy": 7.48, "electron_affinity": 2.26}, "gap": 5.22}}, "r²SCAN+rVV10_sites": [{"what": "Mg", "depth_under_the_top_layer_A": 0.21, "coordination": 4.2, "bond_A": 2.087, "bader_charge_e": 1.72}, {"what": "O vacancy", "depth_under_the_top_layer_A": 0.64, "distances_to_those_before_A": [4.0]}]}, "in the second layer": {"search": "PET-MAD relaxed 603 starts, of which 181 left the phase, and r²SCAN+rVV10 relaxed 4. Of PET-MAD's starts, 12 came from the forms that like dopants or hosts take. The others ended -0.48 (out of the phase), +0.00 and +0.15 eV from this one.", "r²SCAN+rVV10_change_in_the_bonds_far_from_them_A": 0.01, "that_change_in_each_layer_from_the_top_A": [0.51, 0.32, 0.1, 0.02, 0.01, 0.01], "solution_energy_eV_per_Mg": {"r²SCAN+rVV10": 0.172, "r²SCAN": 0.01, "PBEsol": -0.001, "LDA": 0.21, "one-shot HSE06": -0.118, "methods_agree_on_the_sign": "no"}, "change_from_the_undoped_film_in_the_top's_vacuum_over_the_bottom's_eV": {"r²SCAN+rVV10": -0.99, "r²SCAN": -0.99, "PBEsol": -0.92, "LDA": -0.92}, "the_film's_own_edges_eV": {"r²SCAN+rVV10": {"top": {"ionisation_energy": 6.13, "electron_affinity": 1.78}, "bottom": {"ionisation_energy": 7.15, "electron_affinity": 2.79}, "gap": 4.35}, "one-shot HSE06": {"top": {"ionisation_energy": 6.88, "electron_affinity": 1.4}, "bottom": {"ionisation_energy": 7.89, "electron_affinity": 2.41}, "gap": 5.48}}, "r²SCAN+rVV10_sites": [{"what": "Mg", "depth_under_the_top_layer_A": 2.78, "coordination": 6.1, "bond_A": 2.16, "bader_charge_e": 1.72}, {"what": "O vacancy", "depth_under_the_top_layer_A": 0.61, "distances_to_those_before_A": [4.18]}]}, "in the middle": {"search": "PET-MAD relaxed 532 starts, of which 489 left the phase, and r²SCAN+rVV10 relaxed 6. Of PET-MAD's starts, 11 came from the forms that like dopants or hosts take. None kept it in PET-MAD's first search, so one of DFT's starts had the dopants simply put in the undoped film. The others ended -0.92 (out of the phase), -0.77 (out of the phase), -0.61 (out of the phase), -0.61 (out of the phase) and -0.37 (out of the phase) eV from this one.", "r²SCAN+rVV10_change_in_the_bonds_far_from_them_A": 0.11, "that_change_in_each_layer_from_the_top_A": [0.36, 0.52, 0.35, 0.11, 0.03, 0.01], "solution_energy_eV_per_Mg": {"r²SCAN+rVV10": 1.276, "r²SCAN": 1.097, "PBEsol": 1.049, "LDA": 1.344, "one-shot HSE06": 1.008, "methods_agree_on_the_sign": "yes"}, "change_from_the_undoped_film_in_the_top's_vacuum_over_the_bottom's_eV": {"r²SCAN+rVV10": -0.31, "r²SCAN": -0.3, "PBEsol": -0.28, "LDA": -0.28}, "the_film's_own_edges_eV": {"r²SCAN+rVV10": {"top": {"ionisation_energy": 6.82, "electron_affinity": 2.55}, "bottom": {"ionisation_energy": 7.15, "electron_affinity": 2.87}, "gap": 4.27}, "one-shot HSE06": {"top": {"ionisation_energy": 7.57, "electron_affinity": 2.07}, "bottom": {"ionisation_energy": 7.89, "electron_affinity": 2.39}, "gap": 5.5}}, "r²SCAN+rVV10_sites": [{"what": "Mg", "depth_under_the_top_layer_A": 5.84, "coordination": 6.3, "bond_A": 2.215, "bader_charge_e": 1.73}, {"what": "O vacancy", "depth_under_the_top_layer_A": 3.48, "distances_to_those_before_A": [4.17]}]}}, "r²SCAN+rVV10_structure_with_the_dopants_in_the_top_layer": {"cell_A": [[7.159, 0.0, 0.0], [3.58, 6.297, 0.0], [0.0, 0.0, 30.4]], "fractional_positions": {"O": "0.1257 0.2651 0.7701; 0.6715 0.1686 0.7596; 0.6562 0.7923 0.7591; 0.0846 0.7784 0.7579; 0.2847 0.9439 0.7172; 0.7999 0.4142 0.7135; 0.3002 0.4123 0.7131; 0.9291 0.6541 0.6761; 0.4934 0.0593 0.6702; 0.9583 0.0586 0.6701; 0.4420 0.6204 0.6672; 0.1079 0.2918 0.6307; 0.6137 0.2838 0.6237; 0.6457 0.7330 0.6150; 0.1291 0.7333 0.6145; 0.2756 0.9592 0.5774; 0.7758 0.9552 0.5725; 0.3067 0.3916 0.5681; 0.8095 0.3942 0.5674; 0.4437 0.6201 0.5285; 0.9455 0.6191 0.5273; 0.9814 0.0542 0.5179; 0.4731 0.0539 0.5178; 0.6141 0.2814 0.4792; 0.1136 0.2806 0.4790; 0.6455 0.7162 0.4704; 0.1463 0.7174 0.4702; 0.7815 0.9447 0.4314; 0.2824 0.9442 0.4310; 0.3150 0.3790 0.4213; 0.8149 0.3792 0.4212; 0.9534 0.6033 0.3821; 0.4529 0.6030 0.3820; 0.9813 0.0453 0.3739; 0.4811 0.0460 0.3737; 0.1186 0.2694 0.3333; 0.6190 0.2697 0.3332; 0.6500 0.7091 0.3252; 0.1510 0.7091 0.3251; 0.7904 0.9295 0.2872; 0.2906 0.9303 0.2870; 0.3171 0.3722 0.2791; 0.8170 0.3729 0.2790; 0.4557 0.5965 0.2363; 0.9562 0.5962 0.2363; 0.9851 0.0416 0.2300; 0.4867 0.0415 0.2299", "Zr": "0.9583 0.5864 0.7425; 0.9655 0.1049 0.7417; 0.2908 0.9299 0.6471; 0.7912 0.9287 0.6392; 0.1276 0.2534 0.5475; 0.6236 0.2626 0.5474; 0.9646 0.5793 0.4508; 0.4646 0.5796 0.4503; 0.8017 0.9047 0.3548; 0.3016 0.9051 0.3546; 0.6381 0.2274 0.2599; 0.1373 0.2288 0.2599", "Hf": "0.4404 0.1026 0.7405; 0.7798 0.4371 0.6472; 0.2921 0.4363 0.6459; 0.6265 0.7567 0.5469; 0.1249 0.7576 0.5466; 0.4622 0.0829 0.4502; 0.9633 0.0829 0.4502; 0.2986 0.4098 0.3528; 0.7985 0.4100 0.3527; 0.6332 0.7424 0.2572; 0.1334 0.7422 0.2572", "Mg": "0.4055 0.6284 0.7324"}}, "notes_on_the_results": {"doubts": ["The film with the dopants in the top layer is only metastable. Another, in which the bonds far from them change by 0.48 Å, lies 0.51 eV a cell lower in r²SCAN+rVV10. No barrier towards the lower film was calculated, so this one may only rest on a shoulder on the way there.", "The film with the dopants in the second layer is only metastable. Another, in which the bonds far from them change by 0.49 Å, lies 0.48 eV a cell lower in r²SCAN+rVV10. No barrier towards the lower film was calculated, so this one may only rest on a shoulder on the way there.", "The film with the dopants in the middle is only metastable. Another, in which the bonds far from them change by 0.54 Å, lies 0.92 eV a cell lower in r²SCAN+rVV10. No barrier towards the lower film was calculated, so this one may only rest on a shoulder on the way there.", "With the dopants in the middle, the bonds of a face's layer change by 0.36 Å, though the film passes our mark, so the values that count from it include that rearrangement.", "The undoped film may have such a lower form too, whether or not its own record has found one, so this doesn't show that the dopants cause it."]}, "run_times": ["a crystal's r²SCAN+rVV10 relaxation in VASP, with steps from PET-MAD, 2 runs (12 atoms): 246 to 473 s each on 16 vCPUs (AMD EPYC).", "a search of the faces with the learned potential PET-MAD, 2 runs (72 atoms): 333 to 535 s each on 16 vCPUs (AMD EPYC).", "a film's r²SCAN+rVV10 relaxation in VASP, with steps from PET-MAD, 30 runs (71 to 72 atoms): 629 to 2,304 s each on 16 vCPUs (AMD EPYC, Intel Xeon).", "a search of the dopants' sites with the learned potential PET-MAD, 12 runs (71 atoms): 319 to 801 s each on 32 vCPUs (AMD EPYC, Intel Xeon).", "a search of the dopants' sites with the learned potential PET-MAD, 6 runs (71 atoms): 19 to 263 s each on 8 vCPUs (AMD EPYC, Intel Xeon).", "a film's single points in VASP, in r²SCAN+rVV10, r²SCAN, PBEsol and the LDA, with Bader's charges by critic2, 4 runs (71 to 72 atoms): 1,257 to 2,186 s each on 16 vCPUs (AMD EPYC, Intel Xeon).", "a film's one-shot HSE06 single point in VASP, after one in r²SCAN+rVV10, 4 runs (71 to 72 atoms): 1,271 to 1,527 s each on 32 vCPUs (AMD EPYC).", "a crystal's single points in VASP, in r²SCAN+rVV10, r²SCAN, PBEsol and the LDA, with Bader's charges by critic2, 2 runs (2 to 12 atoms): 78 to 261 s each on 8 vCPUs (AMD EPYC).", "a crystal's one-shot HSE06 single point in VASP, after one in r²SCAN+rVV10, 3 runs (2 to 12 atoms): 25 to 313 s each on 8 vCPUs (AMD EPYC).", "a crystal's r²SCAN+rVV10 relaxation in VASP, with steps from PET-MAD (2 atoms): 70 s on 8 vCPUs (AMD EPYC).", "a crystal's single points in VASP, in r²SCAN+rVV10, r²SCAN, PBEsol and the LDA, with Bader's charges by critic2 (12 atoms): 176 s on 16 vCPUs (AMD EPYC)."]}